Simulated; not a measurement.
{"formula": "Ti2CuZn", "space_group": "P4/mmm", "property": "electric field gradients and quadrupole couplings", "method": {"name": "r²SCAN", "program": "dft", "known_error": "In our tests on 74 crystals, none a known magnet or with a U, 83 quadrupole couplings lay typically 10% from the measured ones, but small ones can be far off, and in four salts with nearly degenerate d orbitals Fe's Mössbauer splittings were mostly 1.6 to 3 times too large."}, "notes": ["The gradients are for atoms at rest. Vzz is the tensor's principal value of largest size. A coupling is the size of eQVzz/h, for the isotope's tabulated quadrupole moment Q (Stone, IAEA, INDC(NDS)-0833, 2021).", "The gradients are those of the magnetic state, whose order, uneven filling of the orbitals or slight distortion can give a site a gradient or an asymmetry that the structure's symmetry forbids. Where it makes a site's atoms differ, the largest is given. An NQR line leaves out the hyperfine field of that order, which would split it.", "The remaining notes are on the crystal's structure and ground state.", "r²SCAN can give a metal moments that are too large, or that the real one lacks, and can choose the wrong order."], "caution": "Some of these results are doubtful; see the notes after them.", "structure": {"cell": {"a": 3.059, "c": 6.391}, "sites": [["Ti", "2g", 0, 0, 0.2362], ["Cu", "1c", 0.5, 0.5, 0], ["Zn", "1d", 0.5, 0.5, 0.5]], "relaxed_in": "r²SCAN", "starting_structure": "a calculated one from the Alexandria database"}, "values": {"sites": {"Ti": {"Vzz_1e21_V_per_m2": 0.36, "asymmetry": 0.0, "isotope": "49Ti", "quadrupole_coupling_size_MHz": 2.16, "highest_NQR_line_MHz": 0.464}, "Cu": {"Vzz_1e21_V_per_m2": 0.13, "asymmetry": 0.0, "Vzz_axis": "along c", "isotope": "63Cu", "quadrupole_coupling_size_MHz": 0.701, "highest_NQR_line_MHz": 0.35}, "Zn": {"Vzz_1e21_V_per_m2": -1.59, "asymmetry": 0.0, "isotope": "67Zn", "quadrupole_coupling_size_MHz": 4.68, "highest_NQR_line_MHz": 1.4}}}, "ground_state": {"method": "r²SCAN", "program": "dft", "energy_above_hull_meV_per_atom": 50, "magnetic_order": "antiferromagnetic", "kind_of_order_is_decided_in_this_method": false}, "notes_on_the_results": {"notes": ["By Löwdin's projections, Cu's d orbitals hold 9.64 electrons, and dxy + dx²−y² − (dxz + dyz)/2 − dz² is −0.01, with z along the axis of Vzz. These counts move charge from anions to cations, so they compare only between sites with like neighbours, and to about 0.03 electron. A positive imbalance makes Vzz more positive, but uneven p orbitals, which aren't counted, often outweigh it.", "At Ti and Zn, a coarser mesh of k-points may change the gradient by up to a quarter, or by 0.04 × 10²¹ V/m² where it is small.", "The remaining notes are on the crystal's structure and ground state.", "Started from a learned potential's guess instead, DFT relaxes the crystal into another form, with space group P4/mmm and 14.80 Å³ per atom, which is 11 meV per atom lower, and which the energy above the hull doesn't count.", "The magnetic order is undecided, since the lowest states are too close to rank with confidence."]}, "run_times": {"this_property": ["r²SCAN single point with electric field gradients, 2 runs (8 atoms, spin-polarised): 32 s (3,528 k-points) and 40 s (1,536 k-points) on 16 vCPUs (Intel Xeon).", "r²SCAN single point (8 atoms, 1,936 k-points, spin-polarised): 30 s on 16 vCPUs (Intel Xeon).", "Together these used 27 vCPU-minutes."]}}